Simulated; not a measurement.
{"material": "amorphous SiO₂/largely crystalline HfO₂ with an oxide layer of 50% Sn and 50% W, at 10.9×10¹⁴ cations/cm²", "family": "thinner and thicker dipole layers between amorphous silica and largely crystalline hafnia", "design": {"dopant": "W", "codopant": "Sn", "share": 50, "cations": 12}, "added_cations_1e14_per_cm2": {"Sn": 5.44, "W": 5.44}, "method": "Learned potentials made this structure. NEP89 quenched the two films, and PET-MAD relaxed them, and then, with every mass set to 25 u, melted the middle of the stack at 5000 K, held it at 3200 K for 4.5 ps, cooled it to 1400 K in 9 ps and then to 100 K, and relaxed it. r²SCAN at 500 eV (PAW, Γ point, dipole correction) then relaxed it for up to 12 steps, towards 0.12 eV/Å. Atoms tagged 0 stayed where the potentials put them, and those tagged 2 moved as one body. The undoped stacks' and crystalline oxides' values were calculated beforehand in the DFT code, with the same PAW files. A threshold shift is the vacuum step of a blank, which is the same stack with a layer of HfO₂, less this stack's. The blank's layer has as many cations as this one. What HSE06 adds to the blank is taken from a blank with eight. No cell was tested for whether bonds still join the silica to the hafnia.", "check_against_measurements": "At this dose the method failed its check. With La, Al and Y, mean shifts from the blank were 0.37 V off, where predicting no shift gives 0.29, though the three came out in the measured order. From the stack with no layer, which wasn't the check's zero, they were 0.20 V off. The measured values were interpolated or scaled from other doses, and the other elements and quantities are unchecked at this one. No measured shift was compared for Sn. No measured shift was compared for W.", "limits": "There is no silicon channel, gate metal or fixed charge, and the layer was put at the interface by hand. The potentials have no explicit long-range electrostatics. PET-MAD's energies favour large dipoles more than r²SCAN's do, so it probably exaggerates differences between layers. The slab's free faces can set its gap. The melt's height is fixed by an assumed volume for each oxide, which the added thickness mostly repeats.", "note": "This is one small glass. Its step scatters from glass to glass by 0.6 to 1.2 V, depending on the layer, so only the mean of many is a prediction. A state's shares are as the DFT code divides it among the atoms, and another division would give other shares.", "zero_of_the_shifts": "The blank only adds HfO₂ to HfO₂, which should shift nothing, yet its vacuum step lies 0.41 ± 0.05 V from that of the stack with no layer, for an unknown cause. So the zero of these shifts is unsure by about that much, and those from the blank were mostly more negative than the measured ones.", "threshold_shift_of_all_cells_V": {"mean": -0.424, "standard_error": 0.084, "cells": 115, "mean_from_the_stack_with_no_layer": -0.031}, "r2SCAN": {"vacuum_step_hafnia_less_silica_eV": 0.989, "slab_gap_eV": 0.5, "highest_filled_state_shares": {"O": 0.96, "Si": 0.0, "Hf": 0.04, "Sn": 0.0, "W": 0.0}, "lowest_empty_state_shares": {"O": 0.52, "Si": 0.04, "Hf": 0.0, "Sn": 0.39, "W": 0.05}, "threshold_shift_V": -2.426, "largest_force_left_eV_per_angstrom": 0.823, "dopants": {"Sn": {"effective_coordination_number": 5.0, "oxygen_bond_angstrom": 2.024, "share_of_its_oxygens_on_Si": 0.08, "share_of_its_oxygens_on_Hf": 0.35}, "W": {"effective_coordination_number": 4.09, "oxygen_bond_angstrom": 1.8, "share_of_its_oxygens_on_Si": 0.08, "share_of_its_oxygens_on_Hf": 0.31}}, "Si_O_Si_bridges": 46, "oxygens_on_one_Si": 4, "O_O_bonds": 0}, "structure_from_the_learned_potentials": {"cell_angstrom": [10.5, 10.5, 32.0], "elements": "O O O O Si O Si O O O O O Si O O Si Si Si O Si Si O O O Si O Si O O Si O O O Si O O O O O Si Si O O Si O O O O O Si Si O O O O O O Si Si O Si O O O Si Si O O Si O O Si O Hf Hf O O O O O O O O O O O O Hf O O Hf Hf O O O Hf Hf O O Hf O Hf Hf O Hf Hf Hf Hf O O Hf O Hf O O O O O O O O O O Hf O O O O Hf Hf Hf Hf O O O O Hf O Hf O O Hf O O O O O O O O O O Sn W O O O O O O Sn O O O Sn O W O W Sn W O O O O Sn O O Sn O W O O O O W", "tags": "010011110010000101000110111100010010000011101100100010111111000110101101212112222211122112221222111211121121112222121111211121222112122222212111111111111111111111111111111111111111111111", "positions_angstrom": [[7.958, 3.794, 7.724], [6.144, 8.499, 10.141], [5.118, 6.359, 5.424], [9.864, 5.05, 6.174], [2.86, 9.788, 9.587], [0.818, 2.848, 9.876], [3.436, 4.622, 10.951], [6.026, 10.354, 11.95], [9.252, 0.925, 7.876], [0.346, 1.408, 5.743], [4.817, 4.121, 11.639], [6.62, 9.999, 7.738], [1.799, 3.466, 8.687], [5.679, 4.941, 7.513], [5.818, 0.955, 5.565], [0.279, 7.73, 12.047], [1.825, 1.175, 6.42], [5.891, 8.743, 11.738], [1.164, 7.209, 6.631], [4.845, 2.131, 6.116], [5.746, 4.946, 5.88], [6.49, 3.717, 9.775], [6.83, 2.374, 11.942], [1.703, 10.051, 6.426], [0.86, 1.358, 10.532], [4.582, 7.968, 12.327], [8.754, 5.612, 11.715], [7.214, 5.058, 12.047], [5.318, 7.782, 7.754], [0.31, 5.913, 7.205], [3.46, 8.271, 6.079], [2.37, 4.266, 12.114], [8.858, 8.914, 8.905], [5.643, 9.071, 8.687], [3.434, 6.234, 10.746], [2.117, 8.838, 8.505], [7.311, 4.863, 5.416], [4.976, 3.59, 5.364], [1.847, 2.175, 7.708], [2.095, 8.552, 6.906], [9.417, 7.47, 9.488], [10.494, 9.245, 12.419], [7.729, 0.611, 10.081], [9.296, 1.217, 6.246], [9.626, 4.284, 11.91], [3.145, 3.919, 9.501], [4.357, 10.012, 9.005], [9.771, 6.56, 8.231], [8.436, 6.492, 10.349], [6.4, 3.652, 8.197], [5.002, 7.804, 6.154], [8.697, 2.614, 5.67], [0.229, 7.67, 10.415], [8.28, 0.032, 5.697], [10.312, 0.253, 9.998], [8.539, 0.48, 12.602], [7.726, 7.141, 15.441], [8.962, 0.026, 9.181], [7.294, 0.85, 11.642], [1.788, 7.3, 12.514], [6.719, 10.214, 6.101], [3.318, 1.574, 5.842], [5.481, 2.404, 7.626], [0.473, 1.341, 12.123], [10.118, 0.198, 12.968], [8.514, 4.124, 6.228], [2.282, 0.719, 10.038], [6.064, 8.851, 5.476], [6.379, 3.832, 11.376], [7.011, 8.153, 12.807], [1.253, 4.799, 7.938], [3.148, 7.543, 11.66], [6.391, 2.546, 24.812], [4.825, 9.479, 22.161], [7.856, 2.543, 26.205], [5.313, 7.642, 22.973], [5.877, 6.604, 18.156], [1.138, 6.046, 24.815], [1.138, 9.55, 24.812], [1.141, 2.549, 24.822], [9.114, 9.559, 24.614], [3.902, 7.8, 26.571], [7.756, 0.342, 22.122], [7.962, 0.899, 18.962], [0.812, 7.075, 20.277], [6.708, 4.291, 26.634], [3.865, 9.56, 24.616], [7.38, 1.549, 20.698], [9.164, 5.888, 21.715], [3.9, 4.298, 26.582], [5.278, 7.794, 25.106], [7.86, 6.043, 26.204], [7.755, 8.16, 19.188], [1.463, 7.799, 26.624], [9.116, 2.547, 24.623], [5.272, 0.796, 25.104], [9.936, 8.222, 19.098], [4.025, 8.656, 18.382], [3.153, 9.239, 21.259], [0.022, 0.799, 25.107], [0.693, 1.584, 19.942], [2.653, 7.912, 19.824], [9.309, 9.636, 22.444], [6.713, 7.794, 26.63], [4.501, 5.935, 22.065], [4.771, 5.097, 19.029], [7.86, 9.548, 26.201], [4.272, 2.631, 22.214], [0.53, 4.418, 20.598], [10.44, 0.871, 22.889], [2.61, 6.046, 26.201], [6.388, 9.545, 24.816], [2.609, 2.547, 26.209], [9.148, 4.298, 26.578], [0.072, 7.845, 14.952], [1.456, 0.796, 26.633], [4.265, 3.954, 17.6], [9.838, 9.415, 20.583], [0.039, 7.831, 23.01], [2.362, 2.436, 21.941], [9.147, 0.795, 26.579], [2.028, 5.478, 14.533], [5.136, 4.28, 23.073], [7.667, 6.435, 22.848], [6.705, 0.796, 26.63], [2.829, 5.983, 18.928], [3.898, 0.799, 26.578], [1.46, 4.3, 26.636], [0.025, 7.799, 25.102], [0.419, 2.608, 21.882], [0.686, 6.103, 22.174], [0.024, 4.296, 25.11], [7.824, 8.248, 22.548], [9.115, 6.049, 24.618], [9.152, 7.8, 26.571], [3.868, 6.044, 24.618], [2.609, 9.551, 26.199], [3.865, 2.551, 24.624], [5.272, 4.292, 25.109], [0.329, 4.273, 23.054], [6.389, 6.042, 24.819], [8.423, 4.785, 20.142], [0.839, 6.131, 17.042], [9.468, 6.146, 18.952], [7.444, 9.929, 15.206], [9.6, 6.746, 12.596], [4.732, 7.116, 20.281], [5.829, 9.454, 20.438], [7.518, 4.373, 16.232], [1.394, 3.519, 17.902], [8.724, 3.009, 21.127], [0.947, 2.946, 14.357], [0.508, 9.561, 16.052], [0.592, 6.138, 15.288], [4.197, 0.587, 15.745], [4.171, 4.36, 20.778], [9.385, 9.33, 17.256], [6.158, 9.423, 17.514], [2.313, 8.873, 15.74], [3.797, 3.32, 15.022], [4.418, 2.282, 16.679], [2.641, 6.483, 21.93], [6.78, 3.999, 18.992], [1.287, 8.758, 18.464], [0.912, 5.304, 18.884], [2.839, 8.905, 10.896], [1.474, 1.812, 18.373], [9.231, 3.693, 18.449], [2.558, 3.229, 13.695], [7.786, 0.149, 17.15], [5.996, 8.222, 19.018], [9.763, 5.054, 14.885], [6.3, 1.879, 17.162], [5.128, 8.201, 15.246], [3.225, 1.447, 18.301], [4.017, 9.34, 16.55], [0.819, 0.843, 17.044], [10.379, 0.237, 14.541], [9.361, 3.274, 13.786], [6.723, 5.608, 21.287], [7.79, 3.212, 17.444], [4.927, 0.792, 22.984], [8.685, 1.849, 16.508], [5.505, 2.025, 20.792], [3.014, 1.752, 12.984], [6.823, 8.343, 14.67]]}, "structure_after_r2SCAN": {"cell_angstrom": [10.5, 10.5, 32.0], "elements": "O O O O Si O Si O O O O O Si O O Si Si Si O Si Si O O O Si O Si O O Si O O O Si O O O O O Si Si O O Si O O O O O Si Si O O O O O O Si Si O Si O O O Si Si O O Si O O Si O Hf Hf O O O O O O O O O O O O Hf O O Hf Hf O O O Hf Hf O O Hf O Hf Hf O Hf Hf Hf Hf O O Hf O Hf O O O O O O O O O O Hf O O O O Hf Hf Hf Hf O O O O Hf O Hf O O Hf O O O O O O O O O O Sn W O O O O O O Sn O O O Sn O W O W Sn W O O O O Sn O O Sn O W O O O O W", "tags": "010011110010000101000110111100010010000011101100100010111111000110101101212112222211122112221222111211121121112222121111211121222112122222212111111111111111111111111111111111111111111111", "positions_angstrom": [[7.958, 3.794, 7.724], [6.187, 8.534, 10.137], [5.118, 6.359, 5.424], [9.864, 5.05, 6.174], [2.856, 9.827, 9.555], [0.803, 2.879, 9.872], [3.41, 4.76, 10.878], [6.103, 10.399, 11.976], [9.252, 0.925, 7.876], [0.346, 1.408, 5.743], [4.768, 4.266, 11.604], [6.62, 9.999, 7.738], [1.799, 3.466, 8.687], [5.679, 4.941, 7.513], [5.818, 0.955, 5.565], [0.276, 7.826, 12.051], [1.825, 1.175, 6.42], [5.956, 8.79, 11.735], [1.164, 7.209, 6.631], [4.845, 2.131, 6.116], [5.746, 4.946, 5.88], [6.478, 3.768, 9.773], [6.724, 2.447, 11.928], [1.703, 10.051, 6.426], [0.887, 1.367, 10.485], [4.632, 8.028, 12.304], [8.759, 5.566, 11.883], [7.174, 5.12, 12.049], [5.318, 7.782, 7.754], [0.31, 5.913, 7.205], [3.46, 8.271, 6.079], [2.284, 4.426, 11.995], [8.858, 8.914, 8.905], [5.643, 9.071, 8.687], [3.403, 6.374, 10.69], [2.117, 8.838, 8.505], [7.311, 4.863, 5.416], [4.976, 3.59, 5.364], [1.847, 2.175, 7.708], [2.095, 8.552, 6.906], [9.434, 7.454, 9.51], [10.248, 9.291, 12.395], [7.761, 0.651, 10.098], [9.296, 1.217, 6.246], [9.446, 4.131, 12.353], [3.143, 3.978, 9.471], [4.357, 10.012, 9.005], [9.771, 6.56, 8.231], [8.59, 6.376, 10.439], [6.4, 3.652, 8.197], [5.002, 7.804, 6.154], [8.697, 2.614, 5.67], [0.239, 7.734, 10.425], [8.28, 0.032, 5.697], [10.341, 0.253, 9.975], [8.604, 0.836, 12.603], [7.882, 7.585, 15.519], [8.969, 0.03, 9.186], [7.305, 0.963, 11.642], [1.804, 7.493, 12.501], [6.719, 10.214, 6.101], [3.318, 1.574, 5.842], [5.481, 2.404, 7.626], [0.597, 1.322, 12.078], [10.13, 0.301, 12.932], [8.514, 4.124, 6.228], [2.304, 0.785, 9.938], [6.064, 8.851, 5.476], [6.321, 3.912, 11.365], [7.107, 8.207, 12.769], [1.253, 4.799, 7.938], [3.176, 7.671, 11.654], [6.678, 3.121, 24.561], [4.736, 10.047, 22.077], [8.143, 3.118, 25.954], [5.508, 8.236, 22.707], [5.965, 7.208, 17.996], [1.425, 6.621, 24.564], [1.425, 10.125, 24.561], [1.428, 3.124, 24.571], [9.401, 10.134, 24.363], [4.189, 8.375, 26.32], [8.036, 0.859, 21.794], [8.216, 1.783, 18.415], [0.906, 7.604, 20.025], [6.995, 4.866, 26.383], [4.152, 10.135, 24.365], [7.657, 2.045, 20.384], [9.348, 6.368, 21.528], [4.187, 4.873, 26.331], [5.565, 8.369, 24.854], [8.147, 6.618, 25.953], [7.791, 8.803, 19.108], [1.75, 8.374, 26.373], [9.403, 3.122, 24.372], [5.559, 1.371, 24.853], [9.897, 8.731, 18.923], [4.048, 9.225, 18.205], [3.114, 9.806, 21.054], [0.309, 1.374, 24.856], [0.89, 2.073, 19.774], [2.772, 8.407, 19.68], [9.583, 10.187, 22.214], [7.0, 8.369, 26.379], [4.688, 6.503, 21.884], [4.793, 5.686, 18.771], [8.148, 10.123, 25.95], [4.57, 3.204, 21.975], [0.693, 4.907, 20.377], [10.722, 1.404, 22.639], [2.897, 6.621, 25.95], [6.674, 10.12, 24.564], [2.896, 3.122, 25.958], [9.435, 4.873, 26.327], [0.171, 8.137, 14.845], [1.743, 1.371, 26.382], [4.428, 4.444, 17.348], [10.096, 10.032, 20.309], [0.313, 8.407, 22.742], [2.652, 2.978, 21.687], [9.434, 1.37, 26.328], [1.788, 5.629, 14.306], [5.426, 4.86, 22.811], [7.862, 6.992, 22.655], [6.992, 1.371, 26.379], [2.902, 6.502, 18.645], [4.185, 1.374, 26.327], [1.747, 4.875, 26.385], [0.312, 8.374, 24.851], [0.724, 3.139, 21.698], [0.866, 6.655, 21.965], [0.311, 4.87, 24.859], [8.125, 8.772, 22.346], [9.402, 6.624, 24.367], [9.439, 8.375, 26.32], [4.155, 6.619, 24.367], [2.896, 10.126, 25.948], [4.152, 3.126, 24.372], [5.559, 4.867, 24.858], [0.616, 4.83, 22.813], [6.676, 6.617, 24.568], [8.52, 5.358, 19.994], [0.875, 6.425, 16.809], [9.521, 6.652, 18.764], [7.44, 10.295, 14.95], [9.746, 6.681, 12.659], [4.777, 7.669, 20.062], [5.783, 10.011, 20.303], [7.292, 4.828, 16.033], [1.508, 4.006, 17.708], [8.884, 3.548, 20.821], [0.91, 3.008, 14.377], [0.649, 9.864, 16.082], [0.438, 6.372, 15.121], [4.381, 1.097, 15.475], [4.365, 4.954, 20.545], [9.338, 9.833, 17.065], [6.214, 10.028, 17.364], [2.447, 9.43, 15.542], [3.727, 3.715, 14.822], [4.513, 2.742, 16.501], [2.809, 7.045, 21.617], [6.86, 4.577, 18.768], [1.196, 9.101, 17.985], [0.999, 5.821, 18.708], [2.853, 9.041, 10.918], [1.562, 2.299, 18.163], [9.318, 4.26, 17.983], [2.481, 3.426, 13.584], [7.845, 0.692, 16.795], [6.031, 8.827, 18.889], [9.558, 5.232, 14.926], [6.435, 2.328, 16.799], [5.216, 8.538, 15.194], [3.313, 1.867, 18.016], [4.143, 9.887, 16.35], [0.792, 1.308, 16.91], [10.384, 0.426, 14.488], [9.46, 3.35, 14.225], [6.902, 6.239, 21.029], [7.732, 3.788, 17.316], [5.151, 1.359, 22.701], [8.678, 2.471, 15.771], [5.857, 2.671, 20.555], [3.051, 1.983, 12.895], [6.904, 8.629, 14.609]]}, "run_times": ["melt and quench of 2 cells with the learned potential PET-MAD, 64 runs (186 atoms): 2,515 to 9,291 s each on 4 vCPUs (AMD EPYC, Intel Xeon).", "r²SCAN relaxation, 127 runs (186 atoms): 167 to 864 s each on 16 vCPUs (AMD EPYC, Intel Xeon).", "HSE06 single point, 4 runs (186 atoms): 613 to 890 s each on 16 vCPUs (AMD EPYC)."]}